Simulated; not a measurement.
{"formula": "Gd4GaSbS9", "space_group": "Aea2", "property": "the band gap in the modified Becke–Johnson potential, a semilocal stand-in for a hybrid", "method": {"name": "the mBJ potential, starting from the crystal as relaxed in r²SCAN", "program": "VASP 6.6.1", "run_in": "mBJ", "in_general": "Tran and Blaha's potential (2009) is made for gaps. It is self-consistent on the ground state's structure and magnetic order, without spin–orbit coupling. In our tests against measured gaps, it erred by 0.2 eV without bias for 29 common s–p semiconductors, where r²SCAN was 0.55 too low. mBJ averaged 0.7 too low for wide-gap insulators, 0.4 for empty d shells and 1.3 for copper(I). Open d shells can be far off. VASP gives the potential and its levels, and our own scripts find the band edges.", "caveats": ["In an insulator, potentials of this kind put the f levels of Gd too near the Fermi level. So a real gap that involves them usually comes out too small, and is often missing where the shell holds electrons. With a partly filled shell mBJ's gap can also depend on the program. In our four tests, VASP and an all-electron code differed by 0.2 eV with Gd, and by 0.6 to 1.2 with Eu or Np, in both directions.", "The authors of mBJ fitted its two parameters to the measured band gaps of 23 solids, and this crystal may have been among them."]}, "notes": ["In an insulator, potentials of this kind put the f levels of Gd too near the Fermi level. So a real gap that involves them usually comes out too small, and is often missing where the shell holds electrons. With a partly filled shell mBJ's gap can also depend on the program. In our four tests, VASP and an all-electron code differed by 0.2 eV with Gd, and by 0.6 to 1.2 with Eu or Np, in both directions."], "values": {"band_gap_in_mBJ_in_eV": 1.58, "excess_of_the_least_direct_gap_over_the_band_gap_in_mBJ_in_eV": 0}, "structure": {"cell": {"a": 13.603, "b": 13.979, "c": 14.227}, "sites": [["Gd", "8b", 0.0995, 0.1719, 0], ["Gd", "8b", 0.1041, 0.1102, 0.4509], ["Gd", "8b", 0.185, 0.1661, 0.718], ["Gd", "8b", 0.1878, 0.3906, 0.4909], ["Ga", "8b", 0.0909, 0.3951, 0.227], ["Sb", "8b", 0.1141, 0.4213, 0.7633], ["S", "4a", 0, 0, 0.0069], ["S", "4a", 0, 0, 0.6359], ["S", "8b", 0.011, 0.1925, 0.8198], ["S", "8b", 0.0697, 0.2536, 0.5747], ["S", "8b", 0.0812, 0.0936, 0.2543], ["S", "8b", 0.0997, 0.4097, 0.935], ["S", "8b", 0.1882, 0.3019, 0.1324], ["S", "8b", 0.1977, 0.4865, 0.3143], ["S", "8b", 0.2451, 0.2326, 0.3861], ["S", "8b", 0.247, 0.0581, 0.0702]], "relaxed_in": "r²SCAN", "starting_structure": "a measured one from the Crystallography Open Database"}, "notes_on_the_results": {"notes": ["Band gap in mBJ, by VASP, on the structure and in the magnetic order that r²SCAN gave: 1.58 eV, direct, at a point near k = (0.38, 0, 0.01). Here k is in the reciprocal axes of the conventional cell.", "The potential's strength c, which follows from the cell's mean of |∇ρ|/ρ, is 1.25. Becke and Johnson's own potential has c = 1.", "Band gap in r²SCAN itself, by our DFT code in the ground state: 2.48 eV, indirect, from a point near k = (0.36, 0.02, 0) to the zone-boundary point k = (0, 0, 1).", "Moments within atomic spheres in mBJ: Gd 6.85 μB (r²SCAN has 6.97)."]}, "run_times": {"this_calculation": ["VASP, mBJ ground state and band-edge search, including its r²SCAN start (60 atoms, 8 k-points, spin-polarised): 11 h on 60 vCPUs (Intel Xeon)."]}}